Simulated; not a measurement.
{"series": "A free film of a compound in the phase polar orthorhombic (Pca2₁) with (001) faces, 8 layers of cations thick, in a 1×2 cell, at its crystal's own lattice, with 1 × (O²⁻ added on the polarisation's positive face and O²⁻ taken off on its negative one) in the cell", "what_changes": "the compound", "about": "These values are gathered from the members' own records, and the series may have further members that aren't given here. A pair of members is compared in the methods that have both. The methods disagree on it if two put it in opposite orders, each by more than any stated margin, and it's otherwise too close to tell if one is within that margin. Signs are counted likewise. A percentage is null where the mean size is within the margin. Agreement between methods doesn't show that they're right.", "quantities": [{"quantity": "the mean surface energy of its two faces, in J/m²", "methods_and_checks": ["Single points, in VASP unless another code is named, on r²SCAN+rVV10 structures that the learned potential PET-MAD searched, at 0 K with static nuclei. One-shot HSE06 is HSE06's energy and levels on r²SCAN+rVV10's orbitals, without self-consistency. It hasn't been checked against measurements. A search with twice the effort, from another seed, found a lower form, by over 0.02 J/m², in 3 of 34 films with an ending or moved ions that keep their phase. The largest gain was 0.09 J/m², or 8% of their mean surface energy. The records give the forms so found, but a film with no such start may have missed as much."], "members": [{"member": "HfO2", "r²SCAN+rVV10": 2.347, "r²SCAN": 2.063, "PBEsol": 1.938, "LDA": 2.233, "one-shot HSE06": 1.887}, {"member": "ZrO2", "r²SCAN+rVV10": 2.115, "r²SCAN": 1.854, "PBEsol": 1.75, "LDA": 2.048, "one-shot HSE06": 1.72}, {"member": "Hf0.5Zr0.5O2", "r²SCAN+rVV10": 2.214, "r²SCAN": 1.94, "PBEsol": 1.832, "LDA": 2.132, "one-shot HSE06": 1.789}], "agreement": {"margin": 0.02, "all methods": {"on_each_member's_sign": {"agree": 3, "disagree": 0}, "on_each_pair's_order": {"agree": 3, "disagree": 0}}, "r²SCAN against r²SCAN+rVV10": {"on_each_member's_sign": {"agree": 3, "disagree": 0}, "on_each_pair's_order": {"agree": 3, "disagree": 0}, "mean_difference": -0.273, "mean_absolute_difference_as_percent_of_the_mean_size": 12.3, "mean_absolute_difference_in_changes_between_members_as_percent_of_their_mean_size": 9.9}, "PBEsol against r²SCAN+rVV10": {"on_each_member's_sign": {"agree": 3, "disagree": 0}, "on_each_pair's_order": {"agree": 3, "disagree": 0}, "mean_difference": -0.385, "mean_absolute_difference_as_percent_of_the_mean_size": 17.3, "mean_absolute_difference_in_changes_between_members_as_percent_of_their_mean_size": 19.0}, "LDA against r²SCAN+rVV10": {"on_each_member's_sign": {"agree": 3, "disagree": 0}, "on_each_pair's_order": {"agree": 3, "disagree": 0}, "mean_difference": -0.0877, "mean_absolute_difference_as_percent_of_the_mean_size": 3.9, "mean_absolute_difference_in_changes_between_members_as_percent_of_their_mean_size": 20.3}, "one-shot HSE06 against r²SCAN+rVV10": {"on_each_member's_sign": {"agree": 3, "disagree": 0}, "on_each_pair's_order": {"agree": 3, "disagree": 0}, "mean_difference": -0.427, "mean_absolute_difference_as_percent_of_the_mean_size": 19.2, "mean_absolute_difference_in_changes_between_members_as_percent_of_their_mean_size": 28.0}}}, {"quantity": "the film's energy over the compound's usual crystal, in meV per cation", "methods_and_checks": ["Single points, in VASP unless another code is named, on r²SCAN+rVV10 structures that the learned potential PET-MAD searched, at 0 K with static nuclei. One-shot HSE06 is HSE06's energy and levels on r²SCAN+rVV10's orbitals, without self-consistency. It hasn't been checked against measurements. A search with twice the effort, from another seed, found a lower form, by over 0.02 J/m², in 3 of 34 films with an ending or moved ions that keep their phase. The largest gain was 0.09 J/m², or 8% of their mean surface energy. The records give the forms so found, but a film with no such start may have missed as much."], "members": [{"member": "HfO2", "r²SCAN+rVV10": 524.6, "r²SCAN": 483.5, "PBEsol": 456.0, "LDA": 505.0, "one-shot HSE06": 457.6}, {"member": "ZrO2", "r²SCAN+rVV10": 475.2, "r²SCAN": 436.1, "PBEsol": 416.7, "LDA": 466.7, "one-shot HSE06": 420.6}, {"member": "Hf0.5Zr0.5O2", "r²SCAN+rVV10": 496.0, "r²SCAN": 455.7, "PBEsol": 433.7, "LDA": 483.8, "one-shot HSE06": 435.8}], "agreement": {"margin": 3.0, "all methods": {"on_each_member's_sign": {"agree": 3, "disagree": 0}, "on_each_pair's_order": {"agree": 3, "disagree": 0}}, "r²SCAN against r²SCAN+rVV10": {"on_each_member's_sign": {"agree": 3, "disagree": 0}, "on_each_pair's_order": {"agree": 3, "disagree": 0}, "mean_difference": -40.2, "mean_absolute_difference_as_percent_of_the_mean_size": 8.1, "mean_absolute_difference_in_changes_between_members_as_percent_of_their_mean_size": 4.0}, "PBEsol against r²SCAN+rVV10": {"on_each_member's_sign": {"agree": 3, "disagree": 0}, "on_each_pair's_order": {"agree": 3, "disagree": 0}, "mean_difference": -63.1, "mean_absolute_difference_as_percent_of_the_mean_size": 12.7, "mean_absolute_difference_in_changes_between_members_as_percent_of_their_mean_size": 20.4}, "LDA against r²SCAN+rVV10": {"on_each_member's_sign": {"agree": 3, "disagree": 0}, "on_each_pair's_order": {"agree": 3, "disagree": 0}, "mean_difference": -13.4, "mean_absolute_difference_as_percent_of_the_mean_size": 2.7, "mean_absolute_difference_in_changes_between_members_as_percent_of_their_mean_size": 22.5}, "one-shot HSE06 against r²SCAN+rVV10": {"on_each_member's_sign": {"agree": 3, "disagree": 0}, "on_each_pair's_order": {"agree": 3, "disagree": 0}, "mean_difference": -60.6, "mean_absolute_difference_as_percent_of_the_mean_size": 12.2, "mean_absolute_difference_in_changes_between_members_as_percent_of_their_mean_size": 25.1}}}, {"quantity": "the film's gap, in eV", "methods_and_checks": ["Single points, in VASP unless another code is named, on r²SCAN+rVV10 structures that the learned potential PET-MAD searched, at 0 K with static nuclei. One-shot HSE06 is HSE06's energy and levels on r²SCAN+rVV10's orbitals, without self-consistency. The crystals' ionisation energies in HSE06, one-shot or self-consistent, against 9 from photoemission on oxides and GaN: 7% off on average (our mark is 10%), and 3 are too large in size; the changes between them are 71% off (mark 50%), and 24 of 27 go the right way. This missed our marks. A search with twice the effort, from another seed, found a lower form, by over 0.02 J/m², in 3 of 34 films with an ending or moved ions that keep their phase. The largest gain was 0.09 J/m², or 8% of their mean surface energy. The records give the forms so found, but a film with no such start may have missed as much. One-shot gaps are wider than self-consistent ones by 10% in TiO2, 32% in CeO2, and within 5% of them in our other compounds that had both."], "members": [{"member": "HfO2", "r²SCAN+rVV10": 4.2, "one-shot HSE06": 5.34}, {"member": "ZrO2", "r²SCAN+rVV10": 3.84, "one-shot HSE06": 5.03}, {"member": "Hf0.5Zr0.5O2", "r²SCAN+rVV10": 3.87, "one-shot HSE06": 5.07}], "agreement": {"margin": 0.05, "one-shot HSE06 against r²SCAN+rVV10": {"on_each_member's_sign": {"agree": 3, "disagree": 0}, "on_each_pair's_order": {"agree": 2, "disagree": 0, "too_close_to_tell": 1}, "mean_difference": 1.18, "mean_absolute_difference_as_percent_of_the_mean_size": 29.6, "mean_absolute_difference_in_changes_between_members_as_percent_of_their_mean_size": 16.7}}}, {"quantity": "the crystal's ionisation energy through the film's faces, as their mean, in eV", "methods_and_checks": ["Single points, in VASP unless another code is named, on r²SCAN+rVV10 structures that the learned potential PET-MAD searched, at 0 K with static nuclei. One-shot HSE06 is HSE06's energy and levels on r²SCAN+rVV10's orbitals, without self-consistency. The crystals' ionisation energies in HSE06, one-shot or self-consistent, against 9 from photoemission on oxides and GaN: 7% off on average (our mark is 10%), and 3 are too large in size; the changes between them are 71% off (mark 50%), and 24 of 27 go the right way. This missed our marks. A search with twice the effort, from another seed, found a lower form, by over 0.02 J/m², in 3 of 34 films with an ending or moved ions that keep their phase. The largest gain was 0.09 J/m², or 8% of their mean surface energy. The records give the forms so found, but a film with no such start may have missed as much. One-shot gaps are wider than self-consistent ones by 10% in TiO2, 32% in CeO2, and within 5% of them in our other compounds that had both."], "members": [{"member": "HfO2", "r²SCAN+rVV10": 7.84, "one-shot HSE06": 8.59}, {"member": "ZrO2", "r²SCAN+rVV10": 7.62, "one-shot HSE06": 8.37}, {"member": "Hf0.5Zr0.5O2", "r²SCAN+rVV10": 7.76, "one-shot HSE06": 8.51}], "agreement": {"margin": 0.05, "one-shot HSE06 against r²SCAN+rVV10": {"on_each_member's_sign": {"agree": 3, "disagree": 0}, "on_each_pair's_order": {"agree": 3, "disagree": 0}, "mean_difference": 0.75, "mean_absolute_difference_as_percent_of_the_mean_size": 9.7, "mean_absolute_difference_in_changes_between_members_as_percent_of_their_mean_size": 0.0}}}, {"quantity": "the mean surface stress, in N/m", "methods_and_checks": ["Single points, in VASP unless another code is named, on r²SCAN+rVV10 structures that the learned potential PET-MAD searched, at 0 K with static nuclei. One-shot HSE06 is HSE06's energy and levels on r²SCAN+rVV10's orbitals, without self-consistency. It hasn't been checked against measurements. A search with twice the effort, from another seed, found a lower form, by over 0.02 J/m², in 3 of 34 films with an ending or moved ions that keep their phase. The largest gain was 0.09 J/m², or 8% of their mean surface energy. The records give the forms so found, but a film with no such start may have missed as much."], "members": [{"member": "HfO2", "r²SCAN+rVV10": 0.92}, {"member": "ZrO2", "r²SCAN+rVV10": 0.99}, {"member": "Hf0.5Zr0.5O2", "r²SCAN+rVV10": 1.08}]}, {"quantity": "the vacuum's level beside the polarisation's negative face, over that beside its positive one, in eV", "methods_and_checks": ["Single points, in VASP unless another code is named, on r²SCAN+rVV10 structures that the learned potential PET-MAD searched, at 0 K with static nuclei. One-shot HSE06 is HSE06's energy and levels on r²SCAN+rVV10's orbitals, without self-consistency. It hasn't been checked against measurements. A search with twice the effort, from another seed, found a lower form, by over 0.02 J/m², in 3 of 34 films with an ending or moved ions that keep their phase. The largest gain was 0.09 J/m², or 8% of their mean surface energy. The records give the forms so found, but a film with no such start may have missed as much."], "members": [{"member": "HfO2", "r²SCAN+rVV10": 0.35, "r²SCAN": 0.35, "PBEsol": 0.34, "LDA": 0.35}, {"member": "ZrO2", "r²SCAN+rVV10": 0.43, "r²SCAN": 0.42, "PBEsol": 0.41, "LDA": 0.42}, {"member": "Hf0.5Zr0.5O2", "r²SCAN+rVV10": 0.49, "r²SCAN": 0.49, "PBEsol": 0.47, "LDA": 0.48}], "agreement": {"margin": 0.05, "all methods": {"on_each_member's_sign": {"agree": 3, "disagree": 0}, "on_each_pair's_order": {"agree": 3, "disagree": 0}}, "r²SCAN against r²SCAN+rVV10": {"on_each_member's_sign": {"agree": 3, "disagree": 0}, "on_each_pair's_order": {"agree": 3, "disagree": 0}, "mean_difference": -0.00333, "mean_absolute_difference_as_percent_of_the_mean_size": 0.8, "mean_absolute_difference_in_changes_between_members_as_percent_of_their_mean_size": 7.1}, "PBEsol against r²SCAN+rVV10": {"on_each_member's_sign": {"agree": 3, "disagree": 0}, "on_each_pair's_order": {"agree": 3, "disagree": 0}, "mean_difference": -0.0167, "mean_absolute_difference_as_percent_of_the_mean_size": 3.9, "mean_absolute_difference_in_changes_between_members_as_percent_of_their_mean_size": 7.1}, "LDA against r²SCAN+rVV10": {"on_each_member's_sign": {"agree": 3, "disagree": 0}, "on_each_pair's_order": {"agree": 3, "disagree": 0}, "mean_difference": -0.00667, "mean_absolute_difference_as_percent_of_the_mean_size": 1.6, "mean_absolute_difference_in_changes_between_members_as_percent_of_their_mean_size": 7.1}}}, {"quantity": "the polar shift in the film's middle, as a percentage of the crystal's", "methods_and_checks": ["Single points, in VASP unless another code is named, on r²SCAN+rVV10 structures that the learned potential PET-MAD searched, at 0 K with static nuclei. One-shot HSE06 is HSE06's energy and levels on r²SCAN+rVV10's orbitals, without self-consistency. It hasn't been checked against measurements. A search with twice the effort, from another seed, found a lower form, by over 0.02 J/m², in 3 of 34 films with an ending or moved ions that keep their phase. The largest gain was 0.09 J/m², or 8% of their mean surface energy. The records give the forms so found, but a film with no such start may have missed as much."], "members": [{"member": "HfO2", "r²SCAN+rVV10": 110.0}, {"member": "ZrO2", "r²SCAN+rVV10": 110.0}, {"member": "Hf0.5Zr0.5O2", "r²SCAN+rVV10": 110.0}]}]}